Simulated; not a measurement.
{"formula": "CrBr2·2H2O", "space_group": "C2/m", "property": "effective masses", "method": {"name": "r²SCAN+U+rVV10 without spin–orbit coupling or phonons, as the bare bands' conductivity masses, averaged over each edge's carriers at 300 K", "program": "The DFT code and BoltzTraP2 26.3.1", "known_error": "We have no test on magnets, whose masses depend strongly on the functional and the U."}, "notes": ["A carrier's mass is the harmonic mean over directions.", "The distance to the next band is the least at one k-point, among the states within 0.1 eV of the edge.", "A density-of-states mass is that of one band with both spins which would hold as many carriers.", "The moments are held in their order, which a real crystal may have lost at 300 K. Another order, even of nearly the same energy, can halve or double a heavy mass.", "These masses can depend strongly on the U, and with the same U two codes differed by a quarter in one of our tests. Real carriers in such a crystal may hop as small polarons, which are left out.", "Coordinates of k are in the reciprocal axes of the conventional cell.", "The remaining notes are on the crystal's structure and ground state.", "In our tests on oxides, the gap in r²SCAN with a U missed measured ones by 0.5 eV on average, and was about as often too wide as too narrow.", "r²SCAN+U+rVV10 can choose the wrong magnetic order, or give one to a crystal that really has none."], "caution": "Some of these results are doubtful; see the notes after them.", "values": {"electron_mass_mₑ": 1.1, "electron_masses_by_direction_mₑ": {"at 2° from [10−1]": 0.65, "at 28° from the normal to the ab plane": 1.2, "along b": 2.7}, "electron_density_of_states_mass_mₑ": 0.8, "effective_density_of_conduction_states_at_300_K_per_cm3": 1.8e+19, "conduction_bottom_at": "zone-boundary point k = (0, 1, 0)", "distance_to_the_next_conduction_band_of_its_spin_eV": 3.35, "distance_to_the_conduction_bottom_of_the_other_spin_eV": 1.62, "hole_mass_mₑ": 2.3, "hole_masses_by_direction_mₑ": {"at 20° from [10−1]": 1.1, "at 16° from [101]": 2.8, "along b": 15}, "hole_density_of_states_mass_mₑ": 2.8, "effective_density_of_valence_states_at_300_K_per_cm3": 1.1e+20, "valence_top_at": "zone-boundary point k = (0, 1, 0.5)", "distance_to_the_next_valence_band_of_its_spin_eV": 1.17, "distance_to_the_valence_top_of_the_other_spin_eV": 2.43}, "structure": {"cell": {"a": 7.602, "b": 8.499, "c": 3.909, "beta": 95.6}, "sites": [["Cr", "2a", 0, 0, 0], ["O", "4g", 0, 0.2376, 0], ["H", "8j", 0.0792, 0.3051, 0.1471], ["Br", "4i", 0.2511, 0, 0.5741]], "relaxed_in": "r²SCAN+U+rVV10 (U = 1 eV on Cr)", "starting_structure": "a calculated one from the Open Quantum Materials Database"}, "ground_state": {"method": "r²SCAN+U+rVV10", "program": "dft", "energy_above_hull_meV_per_atom": 9, "magnetic_order": "ferromagnetic"}, "notes_on_the_results": {"notes": ["The gap of these bands, 1.34 eV, is well under HSE06's, 2.82, but HSE06 can overstate the gaps of such compounds, so either may be the nearer."]}, "run_times": {"this_property": ["r²SCAN+U+rVV10 single point with band energies, 5 runs (9 atoms, 384 k-points, spin-polarised): from 8 s (bands at 295 k-points) to 27 s (bands at 320 k-points) on 16 vCPUs, summing to 65 s.", "BoltzTraP2, band interpolation and Boltzmann transport (9 atoms, 2 bands, 640 irreducible k-points): 10 s on 4 vCPUs (AMD EPYC).", "Together these used 18 vCPU-minutes."]}}